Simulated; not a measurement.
{"formula": "Cu2HgSnSe4", "space_group": "I-42m", "property": "vacancy", "of": {"defect": "Sn vacancy", "charge": 0}, "method": {"name": "r²SCAN supercell, relaxed in a fixed cell", "program": "dft", "known_error": "In 25 pure metals the vacancy's energy was 0.3 eV from the measured one on average and up to 1.1 eV off; no alloy or metallic compound was checked, and of magnetic compounds only two oxides, whose O vacancies were 0.3 and 0.9 eV too high."}, "notes": ["The values leave out spin–orbit coupling.", "The remaining notes are on the crystal's structure and ground state.", "r²SCAN puts Cu's and Ag's filled d levels too high, so such a compound's gap is typically 0.6 to 1.1 eV too narrow, and can close."], "structure": {"cell": {"a": 5.864, "c": 11.482}, "sites": [["Cu", "4d", 0, 0.5, 0.25], ["Hg", "2a", 0, 0, 0], ["Sn", "2b", 0, 0, 0.5], ["Se", "8i", 0.2425, 0.2425, 0.3582]], "relaxed_in": "r²SCAN", "starting_structure": "a measured one from the Crystallography Open Database"}, "values": {"formation_energy_with_its_atom_put_in_its_element_eV": null, "element_as": null, "change_of_net_moment_muB": null}, "ground_state": {"method": "r²SCAN", "program": "dft", "energy_above_hull_meV_per_atom": 0, "magnetic_order": "none"}, "notes_on_the_results": {"notes": ["Its energy isn't settled. The electrons or holes that it frees crowd the bands of so small a supercell, which can make its energy far too high. In a supercell of 48 atoms that repeats every 10.9 Å, the calculation gave 2.62 eV for the vacancy, against grey Sn (space group Fd-3m). A lone vacancy's energy in this crystal may be very different, so nothing here counts as a value. A learned potential (PET-OMat) gave DFT its first guess."]}, "run_times": {"this_property": ["The learned potential PET-OMat, relaxations of a supercell with a vacancy (47 atoms, 1 defect position): 30 s on 16 vCPUs (AMD EPYC).", "r²SCAN relaxation in a fixed cell, 4 runs (18 k-points): from 1.7 min (47 atoms, 6 steps) to 2.4 min (48 atoms, 6 steps) on 16 vCPUs (AMD EPYC), summing to 8.2 min.", "r²SCAN single point, 9 runs: from 59 s (8 atoms, 840 k-points) to 5.1 min (47 atoms, 140 k-points) on 16 vCPUs (AMD EPYC), summing to 21 min.", "r²SCAN single point (8 atoms, 108 k-points): 49 s on 4 vCPUs (AMD EPYC).", "Together these used 8.0 vCPU-hours.", "Its runs, timed or not, include those on the perfect crystal, but not any shared ones behind its element's energy."]}}